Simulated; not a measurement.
{"formula": "Tl5InCl6", "space_group": "C2/m", "property": "effective masses", "method": {"name": "r²SCAN+rVV10 without spin–orbit coupling or phonons, as the bare bands' conductivity masses, averaged over each edge's carriers at 300 K", "program": "The DFT code and BoltzTraP2 26.3.1", "known_error": "Without spin–orbit coupling, masses in compounds of Tl, Pb, Bi, Po or At can be far off, and in our tests on two lead chalcogenides were about four times the measured ones or more."}, "notes": ["A carrier's mass is the harmonic mean over directions.", "The distance to the next band is the least at one k-point, among the states within 0.1 eV of the edge.", "Spin–orbit coupling on its heavy atoms can change the masses markedly.", "Coordinates of k are in the reciprocal axes of the conventional cell.", "The remaining notes are on the crystal's structure and ground state.", "Without spin–orbit coupling, the gap in r²SCAN+rVV10 of a halide of Tl or Pb is typically about 10% too narrow.", "With spin–orbit coupling a gap in r²SCAN+rVV10 is usually too narrow, so it needn't be nearer the real one than the gap without."], "values": {"electron_mass_mₑ": 0.34, "electron_masses_by_direction_mₑ": {"at 9° from the normal to the ab plane": 0.35, "across that direction": 0.34}, "electron_density_of_states_mass_mₑ": 0.84, "effective_density_of_conduction_states_at_300_K_per_cm3": 1.9e+19, "conduction_bottom_at": "zone-boundary point k = (0, 1, 0)", "distance_to_the_next_conduction_band_eV": 1.03, "hole_mass_mₑ": 0.62, "hole_masses_by_direction_mₑ": {"at 6° from [10−1]": 0.51, "at 6° from [101]": 0.61, "along b": 0.82}, "hole_density_of_states_mass_mₑ": 1.1, "effective_density_of_valence_states_at_300_K_per_cm3": 2.8e+19, "valence_top_at": "Γ", "distance_to_the_next_valence_band_eV": 0.64}, "structure": {"cell": {"a": 7.784, "b": 13.482, "c": 7.787, "beta": 109.47}, "sites": [["Tl", "2a", 0, 0, 0], ["Tl", "4g", 0, 0.3325, 0], ["Tl", "4h", 0, 0.1663, 0.5], ["In", "2d", 0, 0.5, 0.5], ["Cl", "4i", 0.2519, 0, 0.7504], ["Cl", "8j", 0.2486, 0.3341, 0.7487]], "relaxed_in": "r²SCAN+rVV10", "starting_structure": "a calculated one from the Alexandria database"}, "ground_state": {"method": "r²SCAN+rVV10", "program": "dft", "energy_above_hull_meV_per_atom": 55, "magnetic_order": "none"}, "notes_on_the_results": {"notes": ["The conduction band comes within 0.02 eV of its bottom at Γ too."]}, "run_times": {"this_property": ["r²SCAN+rVV10 single point with band energies, 6 runs (12 atoms, 3×3×3 k-mesh): from 7 s (bands at 244 k-points) to 34 s (bands at 260 k-points) on 16 vCPUs, summing to 83 s.", "BoltzTraP2, band interpolation and Boltzmann transport (12 atoms, 2 bands, 790 irreducible k-points): 21 s on 4 vCPUs (AMD EPYC).", "Together these used 24 vCPU-minutes."]}}